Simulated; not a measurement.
{"formula": "Ag3Sc3TiSe8", "space_group": "R-3m", "property": "large polarons", "method": {"name": "r²SCAN, by Fröhlich's model and Feynman's solution of it, from the band masses, the Born charges and the vibrations at Γ", "program": "dft", "known_error": "In our tests on six simple semiconductors and halides, the electrons' coupling lay within 20% of the value that follows from measurements in five (listed by Devreese, arXiv:cond-mat/0004497) and was half of it in CuCl (whose measured phonon we took from memory), and holes, edges of d or f bands and compounds of Pb, Bi or Po weren't tested."}, "notes": ["Spin–orbit coupling is left out. Where an edge is made of the levels of Se, other than s levels, it can change that carrier's mass severalfold, and the other values change with the mass.", "Masses are in electron masses, at the polar phonons' energy from each band edge, and α is the Fröhlich coupling. The model leaves out short-range forces, which can trap a carrier whatever its α.", "Here k is in the reciprocal vectors of the cell that is given.", "The remaining notes are on the crystal's structure and ground state.", "r²SCAN puts Cu's and Ag's filled d levels too high, so such a compound's gap is typically 0.6 to 1.1 eV too narrow, and can close."], "caution": "Some of these results are doubtful; see the notes after them.", "structure": {"cell": {"a": 7.702, "c": 20.103}, "sites": [["Ag", "9d", 0.5, 0, 0.5], ["Sc", "9e", 0.5, 0, 0], ["Ti", "3a", 0, 0, 0], ["Se", "6c", 0, 0, 0.2562], ["Se", "18h", 0.1603, 0.8397, 0.074]], "relaxed_in": "r²SCAN", "starting_structure": "a calculated one from the Alexandria database"}, "values": {"electron_frohlich_coupling": null, "electron_polaron_binding_meV": null, "electron_polaron_mass_m_e": null, "hole_frohlich_coupling": 1.07, "hole_polaron_binding_meV": 25, "hole_polaron_mass_m_e": 0.42, "mean_longitudinal_polar_phonon_meV": 24}, "ground_state": {"method": "r²SCAN", "program": "dft", "energy_above_hull_meV_per_atom": 48, "magnetic_order": "none"}, "notes_on_the_results": {"notes": ["ε∞ is 10.51 and ε₀ is 49.9, and 1/ε∞ − 1/ε₀, as a mean over directions, is 0.0725. The longitudinal polar modes that screen most lie between 12 and 35 meV.", "Electrons, at Γ: the conductivity mass is 1.2, and α uses ⟨√m⟩² = 1.2, over 2 bands. Summed over the polar modes, α is 1.94, and with a mean phonon of 24 meV the length √(ħ/2mω) is 11.7 Å. The polaron is bound by 47.1 meV, and its mass is 1.7. The bands' mixing, which is left out, would make the polaron heavier. None of these numbers for the electrons counts as a value, since in r²SCAN another valley at the zone-boundary point k = (0, 0.5, 1), or a flat stretch of the band, lies within 0.05 eV of their edge, and the model leaves that out.", "Holes, at the zone-boundary point k = (0, 0, 1.5): the conductivity mass is 0.34, and α uses ⟨√m⟩² = 0.36, over 2 bands. Summed over the polar modes, α is 1.07, and with a mean phonon of 23 meV the length √(ħ/2mω) is 21.4 Å. The polaron is bound by 25.4 meV, and its mass is 0.42. By direction and band, the masses run from about 0.15 to 1.2 or more, so one mass stands for them only roughly.", "The lowest vibration at Γ, at 11 cm⁻¹, is too near zero to tell whether the crystal would distort.", "With so narrow a calculated gap, ε∞ and a light band's mass can be far off, and the polarons' values with them."]}, "run_times": {"this_property": ["r²SCAN DFPT Γ-point phonons, permittivity and Born charges with their ground state (15 atoms, 5×5×5 k-mesh, 7×7×7 k-mesh for the density and further k-points of its own for the field's response): 4.4 min on 16 vCPUs (Intel Xeon).", "r²SCAN DFPT Γ-point phonons with their ground state (15 atoms, 448 k-points): 5.2 min on 16 vCPUs (Intel Xeon).", "r²SCAN single point with band energies, 2 runs (15 atoms, 4×4×4 k-mesh, bands at 56 k-points): 6 to 20 s each on 16 vCPUs.", "r²SCAN single point with band energies, 3 runs (15 atoms, 4×4×4 k-mesh): from 26 s (bands at 17 k-points) to 40 s (bands at 26 k-points) on 4 vCPUs (Intel Xeon), summing to 1.7 min.", "Together these used 2.8 vCPU-hours."]}}